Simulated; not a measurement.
{"formula": "C9H13ClCuN2O3", "space_group": "P2_1", "property": "Bader charges", "method": {"name": "r²SCAN+rVV10, with Bader's analysis of the density", "program": "our DFT code", "known_error": "In our tests on over 100 crystals, our DFT code's and VASP's mean charges of an element differed by 0.01 e in the median, and by about 0.3 e at most, in perchlorates, where our DFT code's match a calculation with all the electrons."}, "notes": ["Sites are numbered by element in the order of the structure's list, and are given only where an element's atoms differ by 0.05 e or more.", "A Bader charge is not an oxidation state: in a salt it's usually smaller, and in an alloy it also counts how the atoms share the space.", "Our own script averages the atoms' charges, and gives any maximum of the density on a bond between two like atoms of a non-metal or metalloid to those atoms.", "The remaining notes are on the crystal's structure and ground state.", "r²SCAN binds monovalent Cu in oxides too weakly against divalent Cu and the metal, by about 0.1 eV for each Cu atom in our test against measurement. So it makes Cu₂O unstable against CuO and Cu, though the real one is stable. r²SCAN binds monovalent Cu in halides too weakly against divalent Cu and the metal, by 0.3 to 0.5 eV for each Cu atom in our tests against measurement. So it makes the real CuCl, CuBr and CuI unstable, and halides with less Cu too stable.", "Without a U, the gap in r²SCAN+rVV10 of a compound with moments on an open d shell can be several times too narrow.", "r²SCAN+rVV10 can choose the wrong magnetic order, or give one to a crystal that really has none."], "caution": "The crystal's structure or ground state is in some doubt; see the notes after the results.", "values": {"mean_charges_e": {"N": -1.32, "H": 0.2, "Cu": 1.09, "C": 0.37, "O": -1.24, "Cl": -0.67}, "charges_of_unlike_sites_e": {"H1": 0.02, "H2": 0.11, "H3": 0.08, "H4": 0.1, "H5": 0.63, "H6": 0.07, "H7": 0.02, "H8": 0.07, "H9": 0.66, "H10": 0.05, "H11": 0.09, "H12": 0.1, "H13": 0.63, "C1": 0.49, "C2": 0.37, "C3": -0.01, "C4": 1.52, "C5": 0.51, "C6": -0.03, "C7": -0.03, "C8": -0.01, "C9": 0.5, "O1": -1.28, "O2": -1.19, "O3": -1.26}, "mean_basin_volumes_Å3": {"N": 12.4, "H": 5.1, "Cu": 11.4, "C": 9.1, "O": 16.0, "Cl": 31.9}}, "structure": {"cell": {"a": 3.914, "b": 19.2, "c": 7.167, "beta": 92.82}, "sites": [["N", "2a", 0.0045, 0, 0.2628], ["N", "2a", 0.2064, 0.1255, 0.214], ["H", "2a", -0.0406, 0.7908, 0.1598], ["H", "2a", 0.0712, 0.6612, 0.3617], ["H", "2a", 0.0871, 0.0247, 0.5496], ["H", "2a", 0.1349, 0.2804, 0.5482], ["H", "2a", 0.0877, 0.8953, 0.5616], ["H", "2a", 0.241, 0.3936, 1.009], ["H", "2a", 0.2319, 0.8046, 0.9755], ["H", "2a", 0.322, 0.5445, 0.5431], ["H", "2a", 0.2443, 0.9283, 0.8439], ["H", "2a", 0.3701, 0.8279, 0.2087], ["H", "2a", 0.3888, 0.2959, 0.2419], ["H", "2a", 0.4289, 0.1916, 0.0302], ["H", "2a", 0.4773, 0.9073, 0.5646], ["Cu", "2a", 0.2303, 0.0408, 0.0601], ["C", "2a", -0.0003, 0.8977, 0.0747], ["C", "2a", 0.0522, 0.5435, 0.5776], ["C", "2a", 0.0394, 0.1709, 0.505], ["C", "2a", 0.0833, 0.4343, 0.7444], ["C", "2a", 0.0665, 0.116, 0.3801], ["C", "2a", 0.153, 0.2363, 0.4551], ["C", "2a", 0.1524, 0.8258, 0.1076], ["C", "2a", 0.2929, 0.2455, 0.2821], ["C", "2a", 0.3171, 0.1887, 0.1654], ["O", "2a", 0.2243, 0.4002, 0.6178], ["O", "2a", 0.2281, 0.942, 0.9788], ["O", "2a", 0.2923, 0.8958, 0.6465], ["Cl", "2a", 0.4034, 0.5741, 0.1502]], "relaxed_in": "r²SCAN+rVV10", "starting_structure": "a measured one from the Crystallography Open Database"}, "ground_state": {"method": "r²SCAN+rVV10", "program": "our DFT code", "energy_above_hull_meV_per_atom": 185, "magnetic_order": "ferromagnetic", "kind_of_order_is_decided_in_this_method": false}, "notes_on_the_results": {"notes": ["The remaining notes are on the crystal's structure and ground state.", "Its volume ends 5% smaller than in the measured structure from which it began. The calculation leaves out thermal and zero-point expansion.", "The magnetic order is undecided, since the lowest states are too close to rank with confidence.", "The gap depends on the order: in r²SCAN+rVV10 and on the same k-points, another state, with opposed spins and no net moment, has a gap that is 0.12 eV wider."]}, "run_times": {"this_property": ["Our DFT code, r²SCAN+rVV10 single point with Bader charges (58 atoms, 72 k-points, spin-polarised): 2.5 min on 16 vCPUs (Intel Xeon)."]}}